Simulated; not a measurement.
{"material": "amorphous SiO₂/largely crystalline HfO₂ with an oxide layer of 75% Ca and 25% La", "family": "dipole layers between amorphous silica and largely crystalline hafnia", "design": {"dopant": "La", "codopant": "Ca", "share": 75}, "added_cations_1e14_per_cm2": {"Ca": 5.44, "La": 1.81}, "method": "Learned potentials made this structure. NEP89 quenched the two films, and PET-MAD relaxed them, and then, with every mass set to 25 u, melted the middle of the stack at 5000 K, held it at 3200 K for 4.5 ps, cooled it to 1400 K in 9 ps and then to 100 K, and relaxed it. r²SCAN at 500 eV (PAW, Γ point, dipole correction) then relaxed it for up to 12 steps, towards 0.12 eV/Å. Atoms tagged 0 stayed where the potentials put them, and those tagged 2 moved as one body. The undoped stacks' and crystalline oxides' values were calculated beforehand in the DFT code, with the same PAW files. A threshold shift is the vacuum step of a blank, which is the same stack with a layer of HfO₂, less this stack's.", "check_against_measurements": "This method missed its check: for six elements, differences between mean shifts were 0.32 V off, where 0.25 was allowed and predicting no change gives 0.44. That supports a large change's direction, and not its size. The other quantities are unchecked. No measured shift was compared for Ca.", "limits": "There is no silicon channel, gate metal or fixed charge, and the layer was put at the interface by hand. The potentials have no explicit long-range electrostatics. PET-MAD's energies favour large dipoles more than r²SCAN's do, so it probably exaggerates differences between layers. The slab's free faces can set its gap. The melt's height is fixed by an assumed volume for each oxide, which the added thickness mostly repeats.", "note": "This is one small glass. Its step scatters from glass to glass by 0.6 to 1.2 V, depending on the layer, so only the mean of many is a prediction. A state's shares are as the DFT code divides it among the atoms, and another division would give other shares.", "zero_of_the_shifts": "The blank only adds HfO₂ to HfO₂, which should shift nothing, yet its vacuum step lies 0.26 ± 0.05 V from that of the stack with no layer, for an unknown cause. So the zero of these shifts is unsure by about that much, and those from the blank were mostly more negative than the measured ones.", "threshold_shift_of_all_cells_V": {"mean": -0.811, "standard_error": 0.077, "cells": 128, "mean_from_the_stack_with_no_layer": -0.547}, "r2SCAN": {"vacuum_step_hafnia_less_silica_eV": 0.759, "slab_gap_eV": 3.387, "highest_filled_state_shares": {"O": 0.95, "Si": 0.0, "Hf": 0.05, "Ca": 0.0, "La": 0.0}, "lowest_empty_state_shares": {"O": 0.7, "Si": 0.24, "Hf": 0.01, "Ca": 0.04, "La": 0.01}, "threshold_shift_V": -2.252, "largest_force_left_eV_per_angstrom": 1.009, "dopants": {"Ca": {"effective_coordination_number": 5.08, "oxygen_bond_angstrom": 2.35, "share_of_its_oxygens_on_Si": 0.33, "share_of_its_oxygens_on_Hf": 0.79}, "La": {"effective_coordination_number": 5.63, "oxygen_bond_angstrom": 2.423, "share_of_its_oxygens_on_Si": 0.44, "share_of_its_oxygens_on_Hf": 0.67}}, "Si_O_Si_bridges": 44, "oxygens_on_one_Si": 9, "O_O_bonds": 0}, "HSE06_on_that_structure": {"vacuum_step_hafnia_less_silica_eV": 0.733, "slab_gap_eV": 4.364}, "structure_from_the_learned_potentials": {"cell_angstrom": [10.5, 10.5, 29.0], "elements": "O Si Si O O Si Si O O Si O O Si O O O O O Si O O O O O O O O O Si O O Si O O O Si Si O O O Si O O O Si O O Si O O Si Si Si O Si O O O O Si O O Si Si Si O Si Si O O O O Hf Hf O Hf Hf O O O Hf Hf O O O O O O O O O O Hf O O O Hf Hf Hf O O O O O O Hf O Hf O O O O O O O O O Hf Hf Hf O O O Hf O O O Hf O O Hf Hf Hf O O Hf O O Hf O O Hf O Hf Ca Ca Ca O Ca O O O O O O O O Ca La La Ca", "tags": "10001011111010010011000010101010111011110000100001011100011010100010011012111211221212221212222112122111222112121122222121111112121121222211112211111111111111111", "positions_angstrom": [[0.019, 0.307, 9.917], [2.773, 7.508, 6.215], [5.548, 6.995, 7.02], [3.584, 1.217, 7.96], [2.479, 1.156, 10.415], [3.217, 6.475, 8.726], [0.02, 4.49, 10.53], [9.662, 0.18, 15.23], [4.57, 10.242, 9.859], [4.878, 9.378, 11.193], [8.298, 2.494, 9.358], [2.497, 7.604, 7.815], [2.994, 8.041, 13.138], [8.548, 8.969, 6.058], [0.393, 4.509, 6.794], [1.434, 7.883, 12.703], [6.854, 7.806, 7.531], [10.115, 5.268, 9.157], [3.822, 1.154, 9.538], [5.978, 10.258, 12.024], [9.142, 8.653, 8.628], [6.147, 5.694, 6.258], [2.276, 0.732, 5.828], [8.913, 0.657, 7.595], [0.77, 5.688, 11.322], [10.33, 0.14, 5.45], [0.69, 1.335, 12.333], [8.212, 4.478, 7.501], [0.897, 1.439, 10.749], [4.796, 1.503, 5.678], [9.173, 4.023, 11.391], [2.027, 4.667, 6.748], [2.999, 6.936, 10.244], [8.535, 10.209, 12.614], [4.709, 2.454, 10.055], [0.05, 9.358, 9.048], [5.354, 3.913, 9.735], [3.529, 9.276, 12.101], [7.518, 1.969, 11.877], [5.35, 7.818, 10.944], [6.69, 4.342, 6.958], [7.545, 0.778, 5.334], [4.416, 7.71, 6.063], [2.776, 3.269, 6.338], [7.492, 0.264, 11.589], [5.593, 3.934, 8.101], [2.401, 5.958, 5.78], [9.656, 5.201, 7.61], [9.346, 6.672, 6.999], [9.908, 3.726, 14.634], [8.824, 0.057, 6.063], [0.41, 10.417, 16.195], [0.388, 7.315, 11.518], [0.594, 8.251, 10.158], [1.202, 10.078, 6.155], [2.55, 5.073, 8.236], [4.798, 6.534, 8.38], [9.469, 7.401, 12.235], [4.042, 1.357, 14.77], [6.364, 1.635, 6.091], [6.72, 4.101, 10.589], [6.475, 1.238, 7.673], [7.974, 3.137, 10.798], [3.366, 1.736, 6.445], [7.773, 1.135, 8.657], [0.888, 9.844, 7.746], [4.286, 6.572, 11.161], [8.456, 7.984, 7.323], [6.737, 3.186, 5.846], [4.556, 5.061, 10.6], [7.516, 0.16, 9.949], [1.851, 8.677, 5.562], [4.432, 5.53, 19.091], [4.562, 2.175, 23.24], [7.164, 2.478, 18.604], [7.988, 4.401, 19.132], [1.046, 0.556, 19.445], [2.81, 1.027, 23.664], [2.975, 6.075, 17.802], [6.054, 10.396, 19.986], [2.808, 10.093, 22.137], [6.314, 10.091, 22.135], [2.254, 6.276, 15.443], [4.561, 3.428, 21.658], [7.203, 2.275, 15.137], [6.313, 8.718, 23.605], [9.811, 8.717, 23.616], [8.072, 8.68, 21.653], [3.194, 9.012, 17.628], [2.809, 6.279, 23.665], [2.9, 10.263, 20.012], [4.561, 0.704, 21.849], [9.809, 4.837, 22.141], [8.061, 5.956, 21.845], [6.312, 1.026, 23.663], [10.362, 2.114, 19.638], [9.425, 7.911, 19.458], [4.561, 7.426, 23.237], [1.895, 7.655, 17.064], [1.053, 8.68, 21.653], [8.063, 3.43, 21.656], [9.906, 9.879, 20.077], [7.654, 4.464, 17.104], [8.442, 8.849, 18.111], [1.06, 0.707, 21.848], [2.808, 4.839, 22.143], [4.56, 5.953, 21.85], [0.71, 4.782, 15.669], [2.251, 2.096, 18.525], [6.312, 3.468, 23.611], [0.749, 8.859, 15.841], [8.063, 0.707, 21.845], [0.552, 7.521, 18.512], [5.112, 7.317, 19.47], [1.06, 3.428, 21.661], [2.807, 8.719, 23.605], [6.311, 6.278, 23.664], [8.063, 2.174, 23.239], [6.311, 4.84, 22.14], [3.956, 5.247, 16.077], [4.562, 8.678, 21.653], [6.169, 4.663, 19.935], [3.278, 8.726, 14.531], [0.996, 3.751, 19.362], [0.458, 4.282, 17.532], [4.905, 1.36, 17.292], [9.812, 4.787, 19.994], [8.062, 7.426, 23.236], [9.925, 6.283, 15.407], [9.807, 3.466, 23.615], [4.585, 9.167, 19.271], [6.294, 2.893, 16.785], [1.058, 7.427, 23.238], [5.456, 4.252, 15.073], [9.808, 6.274, 23.666], [9.811, 10.088, 22.139], [9.811, 1.023, 23.666], [1.058, 5.954, 21.85], [3.12, 2.084, 16.632], [2.802, 4.661, 20.01], [8.031, 6.468, 18.872], [6.932, 7.524, 17.419], [2.811, 3.468, 23.616], [1.06, 2.173, 23.243], [2.366, 0.435, 13.628], [8.151, 0.461, 19.051], [9.272, 1.735, 13.774], [4.464, 3.832, 17.6], [4.965, 2.03, 19.737], [7.454, 7.454, 15.498], [2.577, 3.718, 15.644], [0.151, 0.129, 17.748], [5.416, 6.211, 17.106], [3.838, 6.672, 12.723], [5.83, 9.136, 17.6], [0.715, 3.037, 10.254], [1.695, 0.85, 15.8], [4.623, 9.852, 15.939], [8.007, 5.101, 14.914], [9.326, 8.416, 14.322], [5.552, 2.453, 13.668]]}, "structure_after_r2SCAN": {"cell_angstrom": [10.5, 10.5, 29.0], "elements": "O Si Si O O Si Si O O Si O O Si O O O O O Si O O O O O O O O O Si O O Si O O O Si Si O O O Si O O O Si O O Si O O Si Si Si O Si O O O O Si O O Si Si Si O Si Si O O O O Hf Hf O Hf Hf O O O Hf Hf O O O O O O O O O O Hf O O O Hf Hf Hf O O O O O O Hf O Hf O O O O O O O O O Hf Hf Hf O O O Hf O O O Hf O O Hf Hf Hf O O Hf O O Hf O O Hf O Hf Ca Ca Ca O Ca O O O O O O O O Ca La La Ca", "tags": "10001011111010010011000010101010111011110000100001011100011010100010011012111211221212221212222112122111222112121122222121111112121121222211112211111111111111111", "positions_angstrom": [[0.033, 0.316, 9.868], [2.773, 7.508, 6.215], [5.548, 6.995, 7.02], [3.584, 1.217, 7.96], [2.522, 1.119, 10.396], [3.217, 6.475, 8.726], [0.087, 4.478, 10.498], [9.765, 0.604, 15.104], [4.644, 10.23, 9.844], [4.934, 9.311, 11.169], [8.352, 2.504, 9.274], [2.497, 7.604, 7.815], [3.022, 7.867, 13.278], [8.548, 8.969, 6.058], [0.393, 4.509, 6.794], [1.513, 7.945, 12.536], [6.854, 7.806, 7.531], [10.115, 5.268, 9.157], [3.876, 1.119, 9.534], [6.049, 10.195, 12.006], [9.142, 8.653, 8.628], [6.147, 5.694, 6.258], [2.276, 0.732, 5.828], [8.913, 0.657, 7.595], [0.873, 5.653, 11.277], [10.33, 0.14, 5.45], [0.721, 1.37, 12.238], [8.212, 4.478, 7.501], [0.93, 1.446, 10.673], [4.796, 1.503, 5.678], [9.219, 3.995, 11.326], [2.027, 4.667, 6.748], [3.057, 6.912, 10.25], [8.682, 10.331, 12.439], [4.748, 2.435, 10.065], [0.05, 9.358, 9.048], [5.366, 3.904, 9.719], [3.586, 9.117, 12.005], [7.49, 1.988, 11.722], [5.465, 7.782, 10.833], [6.69, 4.342, 6.958], [7.545, 0.778, 5.334], [4.416, 7.71, 6.063], [2.776, 3.269, 6.338], [7.507, 0.285, 11.53], [5.593, 3.934, 8.101], [2.401, 5.958, 5.78], [9.656, 5.201, 7.61], [9.346, 6.672, 6.999], [10.218, 4.163, 14.014], [8.824, 0.057, 6.063], [0.761, 10.96, 15.628], [0.454, 7.294, 11.455], [0.629, 8.219, 10.076], [1.202, 10.078, 6.155], [2.55, 5.073, 8.236], [4.798, 6.534, 8.38], [9.517, 7.296, 12.145], [4.209, 1.654, 14.236], [6.364, 1.635, 6.091], [6.77, 4.125, 10.501], [6.475, 1.238, 7.673], [8.014, 3.148, 10.698], [3.366, 1.736, 6.445], [7.773, 1.135, 8.657], [0.888, 9.844, 7.746], [4.389, 6.574, 11.124], [8.456, 7.984, 7.323], [6.737, 3.186, 5.846], [4.58, 5.033, 10.576], [7.509, 0.144, 9.896], [1.851, 8.677, 5.562], [4.85, 5.89, 18.224], [4.972, 2.535, 22.5], [7.499, 2.79, 17.996], [8.411, 4.725, 18.465], [1.495, 0.965, 18.834], [3.22, 1.386, 22.924], [3.486, 6.604, 16.817], [6.47, 10.762, 19.292], [3.218, 10.452, 21.396], [6.724, 10.451, 21.394], [2.562, 6.795, 14.499], [4.971, 3.788, 20.918], [7.287, 2.38, 14.609], [6.723, 9.078, 22.864], [10.221, 9.077, 22.876], [8.482, 9.04, 20.913], [3.708, 9.541, 17.0], [3.219, 6.639, 22.925], [3.373, 10.694, 19.324], [4.971, 1.063, 21.109], [10.219, 5.197, 21.4], [8.471, 6.316, 21.105], [6.722, 1.386, 22.923], [10.725, 2.485, 18.808], [9.971, 8.266, 18.638], [4.971, 7.785, 22.496], [2.471, 8.257, 16.267], [1.463, 9.039, 20.913], [8.473, 3.79, 20.916], [10.307, 10.231, 19.348], [8.149, 4.689, 16.444], [8.938, 9.156, 17.305], [1.47, 1.066, 21.107], [3.218, 5.199, 21.403], [4.97, 6.313, 21.11], [1.101, 5.161, 14.947], [2.728, 2.495, 17.965], [6.722, 3.827, 22.871], [1.309, 9.568, 14.936], [8.473, 1.066, 21.104], [1.071, 7.91, 17.645], [5.619, 7.669, 18.601], [1.47, 3.788, 20.92], [3.217, 9.078, 22.864], [6.721, 6.638, 22.923], [8.473, 2.533, 22.498], [6.721, 5.2, 21.4], [4.461, 5.712, 15.13], [4.972, 9.038, 20.913], [6.541, 5.065, 19.143], [3.764, 8.867, 14.384], [1.425, 4.113, 18.656], [1.12, 4.531, 16.767], [5.178, 1.782, 16.697], [10.261, 5.16, 19.248], [8.472, 7.785, 22.496], [10.345, 6.679, 15.033], [10.217, 3.825, 22.874], [5.02, 9.547, 18.601], [6.656, 3.246, 16.235], [1.468, 7.786, 22.497], [5.965, 4.753, 14.175], [10.218, 6.634, 22.925], [10.221, 10.447, 21.398], [10.221, 1.382, 22.925], [1.468, 6.314, 21.109], [3.424, 2.598, 15.969], [3.229, 5.104, 19.205], [8.514, 6.808, 18.197], [7.287, 7.875, 16.903], [3.221, 3.828, 22.876], [1.47, 2.532, 22.502], [2.568, 0.456, 13.293], [8.514, 0.771, 18.326], [9.412, 2.074, 13.57], [4.78, 4.24, 16.702], [5.152, 2.298, 19.061], [7.775, 7.816, 14.946], [3.077, 4.239, 14.756], [0.889, 0.214, 17.173], [5.953, 6.404, 16.377], [4.045, 6.613, 12.695], [6.338, 9.587, 16.983], [0.771, 3.036, 10.151], [1.763, 1.635, 15.177], [5.251, 10.371, 15.304], [8.349, 5.612, 14.253], [9.637, 8.817, 14.069], [5.662, 2.829, 13.118]]}, "run_times": ["melt and quench of 2 cells with the learned potential PET-MAD, 64 runs (161 atoms): 1,942 to 5,912 s each on 4 vCPUs (AMD EPYC, Intel Xeon).", "r²SCAN relaxation, 128 runs (161 atoms): 113 to 760 s each on 16 vCPUs (AMD EPYC, Intel Xeon).", "HSE06 single point, 4 runs (161 atoms): 579 to 783 s each on 16 vCPUs (AMD EPYC, Intel Xeon)."]}